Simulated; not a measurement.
{"material": "amorphous SiO₂/largely crystalline HfO₂ with an oxide layer of 75% Li and 25% Ba", "family": "dipole layers between amorphous silica and largely crystalline hafnia", "design": {"dopant": "Li", "codopant": "Ba", "share": 25}, "added_cations_1e14_per_cm2": {"Ba": 1.81, "Li": 5.44}, "method": "Learned potentials made this structure. NEP89 quenched the two films, and PET-MAD relaxed them, and then, with every mass set to 25 u, melted the middle of the stack at 5000 K, held it at 3200 K for 4.5 ps, cooled it to 1400 K in 9 ps and then to 100 K, and relaxed it. r²SCAN at 500 eV (PAW, Γ point, dipole correction) then relaxed it for up to 12 steps, towards 0.12 eV/Å. Atoms tagged 0 stayed where the potentials put them, and those tagged 2 moved as one body. The undoped stacks' and crystalline oxides' values were calculated beforehand in the DFT code, with the same PAW files. A threshold shift is the vacuum step of a blank, which is the same stack with a layer of HfO₂, less this stack's.", "check_against_measurements": "This method missed its check: for six elements, differences between mean shifts were 0.32 V off, where 0.25 was allowed and predicting no change gives 0.44. That supports a large change's direction, and not its size. The other quantities are unchecked. No measured shift was compared for Ba. No measured shift was compared for Li.", "limits": "There is no silicon channel, gate metal or fixed charge, and the layer was put at the interface by hand. The potentials have no explicit long-range electrostatics. PET-MAD's energies favour large dipoles more than r²SCAN's do, so it probably exaggerates differences between layers. The slab's free faces can set its gap. The melt's height is fixed by an assumed volume for each oxide, which the added thickness mostly repeats.", "note": "This is one small glass. Its step scatters from glass to glass by 0.6 to 1.2 V, depending on the layer, so only the mean of many is a prediction. A state's shares are as the DFT code divides it among the atoms, and another division would give other shares.", "zero_of_the_shifts": "The blank only adds HfO₂ to HfO₂, which should shift nothing, yet its vacuum step lies 0.26 ± 0.05 V from that of the stack with no layer, for an unknown cause. So the zero of these shifts is unsure by about that much, and those from the blank were mostly more negative than the measured ones.", "threshold_shift_of_all_cells_V": {"mean": -1.077, "standard_error": 0.077, "cells": 126, "mean_from_the_stack_with_no_layer": -0.805}, "r2SCAN": {"vacuum_step_hafnia_less_silica_eV": 0.77, "slab_gap_eV": 3.412, "highest_filled_state_shares": {"O": 0.95, "Si": 0.0, "Hf": 0.05, "Ba": 0.0, "Li": 0.0}, "lowest_empty_state_shares": {"O": 0.68, "Si": 0.29, "Hf": 0.0, "Ba": 0.02, "Li": 0.02}, "threshold_shift_V": -2.41, "largest_force_left_eV_per_angstrom": 0.103, "dopants": {"Ba": {"effective_coordination_number": 5.04, "oxygen_bond_angstrom": 2.648, "share_of_its_oxygens_on_Si": 0.89, "share_of_its_oxygens_on_Hf": 0.33}, "Li": {"effective_coordination_number": 2.88, "oxygen_bond_angstrom": 1.957, "share_of_its_oxygens_on_Si": 0.44, "share_of_its_oxygens_on_Hf": 0.69}}, "Si_O_Si_bridges": 41, "oxygens_on_one_Si": 13, "O_O_bonds": 0}, "HSE06_on_that_structure": {"vacuum_step_hafnia_less_silica_eV": 0.72, "slab_gap_eV": 4.411}, "structure_from_the_learned_potentials": {"cell_angstrom": [10.5, 10.5, 28.0], "elements": "O O Si O Si O Si O O O O Si O Si O O Si O O O O O O Si O O O O Si O O O Si Si Si O O Si O O Si O Si O O Si Si O O Si O Si Si O Si Si O O O O O O O O O O O Si O O Si Si O O Hf Hf O O O Hf Hf O O O O Hf Hf O Hf O Hf Hf O O O O O O O Hf Hf O O O O O O O O O Hf Hf O O O Hf Hf O O Hf O Hf O O O O Hf O Hf Hf O Hf Hf O O O O O Hf O Hf O O O Ba O Li Li O Ba O Li Li Li O O Li", "tags": "0000110011101101010100000011000010000101101100111010111101000110010010101112212211121221222121112122111121111221121212222122211122211222121212211111111111111", "positions_angstrom": [[2.664, 7.051, 7.404], [5.564, 3.476, 7.876], [6.219, 0.589, 6.906], [2.446, 10.055, 8.816], [4.361, 4.262, 11.652], [5.96, 0.694, 10.384], [6.163, 3.412, 6.375], [1.375, 8.033, 5.371], [9.595, 10.45, 12.35], [6.691, 6.663, 9.971], [10.238, 7.823, 11.881], [8.824, 4.387, 7.193], [4.837, 5.8, 11.67], [5.006, 2.988, 14.309], [7.292, 1.156, 8.018], [0.658, 5.454, 11.064], [5.41, 6.345, 5.882], [4.113, 7.235, 9.68], [6.736, 7.254, 5.572], [0.248, 9.949, 10.173], [0.376, 8.959, 7.623], [8.032, 5.595, 7.873], [9.531, 3.603, 8.433], [0.558, 3.048, 8.456], [3.46, 4.846, 8.454], [6.916, 9.828, 6.171], [4.931, 1.39, 13.919], [8.367, 1.855, 10.431], [0.179, 8.973, 6.024], [4.008, 6.889, 5.188], [3.392, 2.081, 8.476], [5.607, 4.732, 5.558], [1.22, 3.97, 11.354], [7.649, 8.38, 6.363], [3.836, 6.4, 8.331], [9.908, 4.815, 6.053], [5.872, 1.86, 5.909], [0.178, 9.455, 11.804], [5.21, 6.528, 7.48], [1.272, 7.667, 9.723], [0.461, 2.566, 14.013], [7.77, 8.082, 7.974], [5.336, 7.078, 10.774], [9.295, 6.776, 9.721], [9.162, 8.438, 5.726], [3.307, 0.58, 7.853], [7.907, 6.792, 8.927], [1.627, 9.351, 12.434], [0.367, 3.188, 12.468], [0.934, 4.253, 5.947], [2.757, 4.105, 11.834], [4.21, 3.451, 8.739], [7.188, 1.268, 9.625], [6.191, 3.373, 15.306], [1.095, 9.148, 9.041], [8.992, 1.492, 15.769], [0.987, 2.714, 5.326], [4.704, 3.47, 10.282], [1.383, 4.032, 7.477], [1.86, 5.415, 5.314], [4.829, 0.07, 7.602], [1.08, 3.038, 9.993], [0.778, 3.618, 15.177], [2.594, 0.757, 6.398], [7.766, 3.491, 6.394], [1.618, 1.43, 13.984], [0.278, 0.039, 5.518], [2.464, 6.873, 5.784], [5.48, 8.248, 11.822], [0.528, 1.597, 7.707], [0.119, 6.9, 10.603], [1.073, 1.298, 6.177], [5.169, 7.127, 15.339], [1.699, 2.002, 17.669], [8.826, 5.414, 18.634], [2.424, 8.758, 22.392], [0.954, 8.761, 20.998], [1.892, 5.025, 17.493], [8.924, 8.769, 20.791], [2.426, 1.756, 22.391], [9.052, 8.706, 18.69], [10.154, 10.451, 19.135], [7.009, 4.914, 17.881], [1.278, 0.009, 22.812], [9.121, 2.656, 16.864], [2.425, 5.254, 22.389], [10.342, 3.507, 21.276], [9.897, 5.469, 16.929], [7.678, 5.26, 22.376], [3.723, 7.007, 22.761], [5.088, 7.008, 21.286], [3.456, 1.603, 18.712], [3.722, 0.007, 22.767], [7.59, 9.914, 18.333], [0.016, 8.593, 17.233], [1.869, 7.176, 15.199], [8.925, 1.758, 20.794], [3.82, 9.664, 14.24], [0.957, 5.257, 20.993], [5.086, 0.008, 21.288], [5.73, 3.503, 17.298], [7.786, 7.232, 18.011], [4.944, 0.124, 19.125], [2.71, 7.72, 17.606], [3.67, 8.762, 20.806], [4.459, 1.493, 16.874], [10.177, 6.92, 19.17], [4.502, 3.327, 19.016], [5.085, 8.944, 17.095], [6.2, 8.76, 20.992], [5.089, 3.507, 21.285], [0.451, 3.602, 17.193], [10.024, 3.751, 19.069], [6.202, 1.756, 20.999], [6.822, 2.038, 18.098], [10.343, 7.009, 21.274], [3.844, 8.867, 18.766], [8.975, 7.012, 22.744], [6.532, 0.006, 22.81], [7.677, 8.76, 22.377], [8.928, 5.26, 20.791], [5.866, 6.729, 17.327], [1.278, 3.508, 22.812], [8.973, 0.011, 22.754], [3.674, 1.755, 20.805], [2.411, 10.319, 18.981], [0.904, 10.452, 17.538], [2.509, 10.064, 16.322], [7.68, 1.757, 22.382], [10.34, 0.011, 21.279], [3.722, 3.504, 22.761], [3.551, 8.314, 15.639], [6.299, 0.331, 17.293], [6.202, 5.26, 20.991], [6.533, 3.512, 22.807], [1.28, 7.006, 22.807], [4.985, 7.142, 19.111], [8.973, 3.51, 22.747], [0.995, 6.786, 16.995], [3.674, 5.254, 20.805], [3.229, 0.997, 15.074], [0.956, 1.76, 20.997], [6.534, 7.01, 22.805], [4.603, 5.207, 17.092], [3.832, 10.262, 11.71], [3.564, 3.195, 14.989], [3.493, 5.109, 18.775], [3.104, 4.733, 15.976], [5.236, 3.664, 12.845], [7.384, 0.854, 12.908], [10.2, 0.493, 16.087], [1.221, 7.882, 13.569], [8.587, 1.884, 18.874], [9.996, 1.339, 11.029], [7.555, 0.716, 15.667], [9.389, 2.074, 14.252], [5.485, 7.219, 13.491]]}, "structure_after_r2SCAN": {"cell_angstrom": [10.5, 10.5, 28.0], "elements": "O O Si O Si O Si O O O O Si O Si O O Si O O O O O O Si O O O O Si O O O Si Si Si O O Si O O Si O Si O O Si Si O O Si O Si Si O Si Si O O O O O O O O O O O Si O O Si Si O O Hf Hf O O O Hf Hf O O O O Hf Hf O Hf O Hf Hf O O O O O O O Hf Hf O O O O O O O O O Hf Hf O O O Hf Hf O O Hf O Hf O O O O Hf O Hf Hf O Hf Hf O O O O O Hf O Hf O O O Ba O Li Li O Ba O Li Li Li O O Li", "tags": "0000110011101101010100000011000010000101101100111010111101000110010010101112212211121221222121112122111121111221121212222122211122211222121212211111111111111", "positions_angstrom": [[2.664, 7.051, 7.404], [5.564, 3.476, 7.876], [6.219, 0.589, 6.906], [2.446, 10.055, 8.816], [4.36, 4.248, 11.65], [6.0, 0.633, 10.382], [6.163, 3.412, 6.375], [1.375, 8.033, 5.371], [9.626, 10.399, 12.379], [6.697, 6.657, 9.972], [10.232, 7.786, 11.867], [8.824, 4.387, 7.193], [4.821, 5.784, 11.623], [5.026, 2.975, 14.326], [7.292, 1.156, 8.018], [0.638, 5.416, 11.028], [5.41, 6.345, 5.882], [4.123, 7.253, 9.665], [6.736, 7.254, 5.572], [0.248, 9.916, 10.179], [0.376, 8.959, 7.623], [8.032, 5.595, 7.873], [9.531, 3.603, 8.433], [0.558, 3.048, 8.456], [3.46, 4.846, 8.454], [6.916, 9.828, 6.171], [4.947, 1.38, 13.92], [8.425, 1.801, 10.412], [0.179, 8.973, 6.024], [4.008, 6.889, 5.188], [3.392, 2.081, 8.476], [5.607, 4.732, 5.558], [1.218, 3.947, 11.355], [7.649, 8.38, 6.363], [3.836, 6.4, 8.331], [9.908, 4.815, 6.053], [5.872, 1.86, 5.909], [0.196, 9.406, 11.81], [5.21, 6.528, 7.48], [1.278, 7.64, 9.701], [0.49, 2.524, 14.028], [7.77, 8.082, 7.974], [5.337, 7.073, 10.776], [9.309, 6.773, 9.692], [9.162, 8.438, 5.726], [3.307, 0.58, 7.853], [7.909, 6.791, 8.93], [1.664, 9.276, 12.39], [0.386, 3.139, 12.463], [0.934, 4.253, 5.947], [2.753, 4.106, 11.821], [4.21, 3.451, 8.739], [7.231, 1.208, 9.637], [6.224, 3.345, 15.309], [1.102, 9.133, 9.047], [9.042, 1.424, 15.779], [0.987, 2.714, 5.326], [4.702, 3.447, 10.28], [1.383, 4.032, 7.477], [1.86, 5.415, 5.314], [4.829, 0.07, 7.602], [1.099, 3.023, 9.981], [0.792, 3.589, 15.18], [2.594, 0.757, 6.398], [7.766, 3.491, 6.394], [1.667, 1.406, 13.972], [0.278, 0.039, 5.518], [2.464, 6.873, 5.784], [5.501, 8.241, 11.822], [0.528, 1.597, 7.707], [0.125, 6.875, 10.589], [1.073, 1.298, 6.177], [5.224, 7.143, 15.364], [1.73, 1.978, 17.668], [8.856, 5.397, 18.672], [2.433, 8.744, 22.425], [0.963, 8.747, 21.032], [1.922, 5.003, 17.521], [8.934, 8.755, 20.825], [2.435, 1.742, 22.425], [9.076, 8.684, 18.731], [10.172, 10.436, 19.149], [7.034, 4.896, 17.922], [1.287, -0.005, 22.846], [9.18, 2.585, 16.871], [2.434, 5.24, 22.423], [10.351, 3.493, 21.31], [9.924, 5.442, 16.959], [7.688, 5.245, 22.409], [3.732, 6.992, 22.795], [5.097, 6.994, 21.32], [3.475, 1.592, 18.749], [3.731, -0.007, 22.8], [7.609, 9.878, 18.346], [0.023, 8.571, 17.259], [1.91, 7.144, 15.244], [8.934, 1.744, 20.827], [3.861, 9.637, 14.273], [0.966, 5.242, 21.026], [5.095, -0.006, 21.322], [5.761, 3.498, 17.321], [7.827, 7.205, 18.038], [4.969, 0.117, 19.149], [2.72, 7.717, 17.654], [3.68, 8.748, 20.839], [4.474, 1.465, 16.894], [10.215, 6.9, 19.196], [4.526, 3.315, 19.021], [5.101, 8.926, 17.132], [6.209, 8.745, 21.026], [5.098, 3.493, 21.319], [0.475, 3.582, 17.218], [10.042, 3.724, 19.08], [6.212, 1.742, 21.033], [6.849, 2.017, 18.103], [10.353, 6.994, 21.308], [3.872, 8.854, 18.81], [8.984, 6.997, 22.778], [6.541, -0.008, 22.844], [7.686, 8.745, 22.411], [8.937, 5.246, 20.824], [5.909, 6.718, 17.369], [1.287, 3.494, 22.846], [8.983, -0.003, 22.788], [3.683, 1.741, 20.839], [2.437, 10.304, 18.989], [0.92, 10.419, 17.564], [2.53, 10.038, 16.334], [7.689, 1.743, 22.415], [10.349, -0.003, 21.312], [3.732, 3.49, 22.795], [3.587, 8.292, 15.69], [6.321, 0.31, 17.332], [6.212, 5.245, 21.025], [6.542, 3.498, 22.84], [1.29, 6.991, 22.841], [5.012, 7.125, 19.139], [8.982, 3.496, 22.78], [1.019, 6.768, 17.05], [3.683, 5.24, 20.839], [3.259, 0.982, 15.127], [0.965, 1.745, 21.03], [6.543, 6.996, 22.839], [4.64, 5.205, 17.094], [3.865, 10.285, 11.791], [3.592, 3.18, 15.018], [3.535, 5.112, 18.804], [3.13, 4.732, 16.006], [5.218, 3.659, 12.852], [7.408, 0.821, 12.986], [10.258, 0.424, 16.049], [1.274, 7.896, 13.648], [8.632, 1.866, 18.898], [10.021, 1.32, 11.118], [7.593, 0.664, 15.679], [9.42, 2.02, 14.252], [5.586, 7.332, 13.558]]}, "run_times": ["melt and quench of 2 cells with the learned potential PET-MAD, 64 runs (157 atoms): 1,957 to 4,808 s each on 4 vCPUs (AMD EPYC, Intel Xeon).", "r²SCAN relaxation, 126 runs (157 atoms): 85 to 944 s each on 16 vCPUs (AMD EPYC, Intel Xeon).", "HSE06 single point, 4 runs (157 atoms): 383 to 562 s each on 16 vCPUs (AMD EPYC)."]}